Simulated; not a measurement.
{"series": "The resistivity of foreign atoms on the Si site 4c (number 2) of HfSi2", "what_changes": "the foreign element", "about": "These values are gathered from the members' own records, and the series may have further members that aren't given here. A pair of members is compared in the methods that have both. The methods disagree on it if two put it in opposite orders, each by more than any stated margin, and it's otherwise too close to tell if one is within that margin. Signs are counted likewise. A percentage is null where the mean size is within the margin. Agreement between methods doesn't show that they're right.", "quantities": [{"quantity": "the added resistivity in the dilute limit, in µΩ·cm per at.%, as a mean over directions", "methods_and_checks": ["The cold residual resistivity of a lone relaxed defect, by plane-wave PAW DFT, with no spin–orbit coupling. This method passed its lab check on elemental metals. The main method differed from the measured residual resistivities of 67 solutes and vacancies, in 12 elemental metals, by 30% on average, where our limit for passing is 35%. The 6 vacancies were off by a factor of 1.6 on average (5 too high), and the 12 solutes in cobalt by a factor of 1.6 on average (11 too low). The worst was a magnetic solute, too low by a factor of 4.9 in r²SCAN, but within a quarter in three other functionals. The main method differed from 6 less certain values, among them Ru's only two, by a factor of 2.3 on average. We found no measurement for Rh, Ir or a compound."], "members": [{"member": "C", "r²SCAN": 7.94, "PBEsol": 6.98, "RPBE": 8.45, "LAK": 9.34}, {"member": "N bound to a vacancy on the Si site 4c (number 2)", "r²SCAN": 60.3, "PBEsol": 57.7, "RPBE": 56.1, "LAK": 58.1}, {"member": "O bound to a vacancy on the Si site 4c (number 2)", "r²SCAN": 46.9, "PBEsol": 45.7, "RPBE": 45.2, "LAK": 44.6}, {"member": "Cl", "r²SCAN": 33.1, "PBEsol": 30.2, "RPBE": 31.8, "LAK": 35.0}], "agreement": {"margin": 0.1, "all methods": {"on_each_member's_sign": {"agree": 4, "disagree": 0}, "on_each_pair's_order": {"agree": 6, "disagree": 0}}, "PBEsol against r²SCAN": {"on_each_member's_sign": {"agree": 4, "disagree": 0}, "on_each_pair's_order": {"agree": 6, "disagree": 0}, "mean_difference": -1.91, "mean_absolute_difference_as_percent_of_the_mean_size": 5.2, "mean_absolute_difference_in_changes_between_members_as_percent_of_their_mean_size": 4.2}, "RPBE against r²SCAN": {"on_each_member's_sign": {"agree": 4, "disagree": 0}, "on_each_pair's_order": {"agree": 6, "disagree": 0}, "mean_difference": -1.67, "mean_absolute_difference_as_percent_of_the_mean_size": 5.2, "mean_absolute_difference_in_changes_between_members_as_percent_of_their_mean_size": 8.5}, "LAK against r²SCAN": {"on_each_member's_sign": {"agree": 4, "disagree": 0}, "on_each_pair's_order": {"agree": 6, "disagree": 0}, "mean_difference": -0.3, "mean_absolute_difference_as_percent_of_the_mean_size": 5.3, "mean_absolute_difference_in_changes_between_members_as_percent_of_their_mean_size": 9.5}}}]}